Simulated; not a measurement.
{"formula": "In", "space_group": "P6_3/mmc", "property": "electric field gradients and quadrupole couplings", "method": {"name": "r²SCAN", "program": "dft", "known_error": "In our tests on 74 crystals, 83 quadrupole couplings of various elements lay typically 10% from the measured ones, and within 25% four times in five, though small ones can be far off."}, "notes": ["The gradients are for atoms at rest. Vzz is the tensor's principal value of largest size. A coupling is the size of eQVzz/h, for the isotope's tabulated quadrupole moment Q (Stone, IAEA, INDC(NDS)-0833, 2021).", "Spin–orbit coupling is left out, which can move the gradients at and beside In. In our tests it moved some heavy elements' by next to nothing, and Bi's in Bi₂Se₃ by over half."], "caution": "Some of these results are doubtful; see the notes after them.", "values": {"sites": {"In": {"Vzz_1e21_V_per_m2": 0.54, "asymmetry": 0.0, "Vzz_axis": "along c", "isotope": "115In", "quadrupole_coupling_size_MHz": 10.2, "highest_NQR_line_MHz": 1.69}}}, "measured": ["Measured on In (I4/mmm): quadrupole coupling 45.24 MHz (for In, for ¹¹⁵In, at 4.2 K, by nuclear quadrupole resonance, on a polycrystal)."], "structure": {"cell": {"a": 3.329, "c": 5.51}, "sites": [["In", "2c", "1/3", "2/3", 0.25]], "relaxed_in": "r²SCAN", "starting_structure": "a calculated one from the Open Quantum Materials Database"}, "ground_state": {"method": "r²SCAN", "program": "dft", "energy_above_hull_meV_per_atom": 14, "magnetic_order": "none"}, "notes_on_the_results": {"notes": ["At In, a coarser mesh of k-points changes the gradient by 15%.", "By Löwdin's projections, In's p orbital along the axis of Vzz holds 0.55 electrons, and the two across it 0.56 each on average. These counts move charge from anions to cations, so they compare only between sites with like neighbours, and to about 0.03 electron. In our tests an imbalance of under 0.2 electron followed the gradient poorly.", "The remaining notes are on the crystal's structure and ground state.", "Another structure of this formula, a measured one (COD 2100456) in space group I4/mmm, lies 13 meV per atom below the crystal."]}, "run_times": {"this_property": ["r²SCAN single point with electric field gradients, 2 runs (2 atoms): 10 s (9,375 k-points) and 21 s (23,120 k-points) on 4 vCPUs (AMD EPYC).", "r²SCAN single point (2 atoms, 4,800 k-points): 8 s on 4 vCPUs (AMD EPYC).", "Together these used 2.6 vCPU-minutes."]}}